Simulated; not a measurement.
{"formula": "NbP2NCl12", "space_group": "C2/c", "property": "orbital make-up of the electronic states", "method": {"name": "r²SCAN+rVV10, with Löwdin's projections of the states", "program": "our DFT code", "known_error": "In our tests on 61 crystals, our DFT code and VASP agreed within 0.05 eV on a centre and 1 point on a share nine times in ten, but another choice of orbitals often changes a share by 10 to 60% of itself, and typically moves a centre by 0.1 eV, or by 0.3 for an early metal's d and 0.7 for a metal's p."}, "notes": ["Our DFT code projects the states on free atoms' orbitals, made orthogonal by Löwdin's method, and our own script averages over energy, so counts and shares are approximate.", "A shell's centre is the mean energy of the middle 80% of its filled states, over all its element's atoms, and its marks are the means around their 10% and 90% points. Its count includes its share of the bonds, so a formally empty shell has one too.", "Energies are from the valence-band top, and states are counted down to −12 eV. A shell may have gaps between its marks, so its centre is a mean and needn't be a level. Weight in a distant band can pull a mark far out, and the centre too.", "The shares of the highest filled and the lowest empty state are means over any states that are degenerate with them. Those within 0.3 eV can differ, since a flatter band nearby can outweigh that state.", "The rest of the states lies in shells that aren't named, such as most elements' outer s, or in no orbital, as between the atoms. Most metals' empty p shells aren't projected on, so their neighbours' counts and shares take in part of that weight.", "The remaining notes are on the crystal's structure and ground state.", "In a crystal of molecules, the gap in r²SCAN+rVV10 was typically 35 to 45% narrower than by G₀W₀ in our tests."], "caution": "Some of these results are doubtful; see the notes after them.", "values": {"filled_shells": {"Nb 4d": {"electrons_per_atom": 3.0, "centre_eV": -2.71, "lower_mark_eV": -3.3, "upper_mark_eV": -2.0}, "P 3p": {"electrons_per_atom": 1.5, "centre_eV": -6.3, "lower_mark_eV": -8.1, "upper_mark_eV": -4.4}, "N 2p": {"electrons_per_atom": 4.4, "centre_eV": -3.72, "lower_mark_eV": -10.2, "upper_mark_eV": -1.2}, "Cl 3p": {"electrons_per_atom": 5.2, "centre_eV": -2.11, "lower_mark_eV": -4.9, "upper_mark_eV": -0.3}}, "shares_within_0.3_eV_of_the_valence_band_top_percent": {"Cl 3p": 99}, "shares_within_0.3_eV_of_the_conduction_band_bottom_percent": {"Nb 4d": 66, "Cl 3p": 29, "the rest": 4}, "shares_of_the_highest_filled_state_percent": {"Cl 3p": 99, "N 2p": 1, "the rest": 1}, "shares_of_the_lowest_empty_state_percent": {"Nb 4d": 65, "Cl 3p": 28, "the rest": 6}}, "structure": {"cell": {"a": 13.358, "b": 8.495, "c": 14.874, "beta": 104.5}, "sites": [["Nb", "4a", 0, 0, 0], ["P", "8f", 0.1135, 0.4219, 0.2712], ["N", "4e", 0, 0.363, 0.25], ["Cl", "8f", 0.0408, 0.2715, 0.5067], ["Cl", "8f", 0.0734, 0.0184, 0.1615], ["Cl", "8f", 0.1322, 0.3647, 0.826], ["Cl", "8f", 0.1631, 0.0612, 0.9723], ["Cl", "8f", 0.1679, 0.428, 0.1598], ["Cl", "8f", 0.2047, 0.2791, 0.358]], "relaxed_in": "r²SCAN+rVV10", "starting_structure": "a measured one from the Crystallography Open Database"}, "ground_state": {"method": "r²SCAN+rVV10", "program": "our DFT code", "energy_above_hull_meV_per_atom": 0, "magnetic_order": "none"}, "notes_on_the_results": {"notes": ["What a shell has below the lowest energy that is counted, as in the 2s bands of N, O and F, is left out, so its count can be short. That limit may run through a band here, so the marks and centres of N 2p may depend on it."]}, "run_times": {"this_property": ["Our DFT code, r²SCAN+rVV10 single point with density of states (32 atoms, 48 k-points, 256-point k-mesh for the density of states): 62 s on 16 vCPUs (AMD EPYC)."]}}